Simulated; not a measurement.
{"formula": "RbPH2Cl8", "space_group": "P-1", "property": "Bader charges", "method": {"name": "r²SCAN+rVV10, with Bader's analysis of the density", "program": "our DFT code", "known_error": "In our tests on over 100 crystals, our DFT code's and VASP's mean charges of an element differed by 0.01 e in the median, and by about 0.3 e at most, in perchlorates, where our DFT code's match a calculation with all the electrons."}, "notes": ["Sites are numbered by element in the order of the structure's list, and are given only where an element's atoms differ by 0.05 e or more.", "A Bader charge is not an oxidation state: in a salt it's usually smaller, and in an alloy it also counts how the atoms share the space.", "Our own script averages the atoms' charges, and gives any maximum of the density on a bond between two like atoms of a non-metal or metalloid to those atoms.", "The remaining notes are on the crystal's structure and ground state.", "The gap of a halide in r²SCAN+rVV10 is typically 25 to 35% too narrow, by our tests."], "caution": "The crystal's structure or ground state is in some doubt; see the notes after the results.", "values": {"mean_charges_e": {"Rb": 0.89, "P": 2.11, "H": 0.37, "Cl": -0.47}, "charges_of_unlike_sites_e": {"Cl1": -0.5, "Cl2": -0.49, "Cl3": -0.49, "Cl4": -0.39}, "mean_basin_volumes_Å3": {"Rb": 27.3, "P": 7.0, "H": 3.7, "Cl": 28.9}}, "structure": {"cell": {"a": 6.086, "b": 6.193, "c": 7.589, "alpha": 74.53, "beta": 83.72, "gamma": 83.23}, "sites": [["Rb", "1a", 0, 0, 0], ["P", "1g", 0, 0.5, 0.5], ["H", "2i", 0.3913, 0.2112, 0.2759], ["Cl", "2i", 0.0959, 0.5413, 0.7544], ["Cl", "2i", 0.1999, 0.1765, 0.5463], ["Cl", "2i", 0.2811, 0.6663, 0.3562], ["Cl", "2i", 0.4594, 0.2092, 0.1075]], "relaxed_in": "r²SCAN+rVV10", "starting_structure": "a calculated one from the Alexandria database"}, "ground_state": {"method": "r²SCAN+rVV10", "program": "our DFT code", "energy_above_hull_meV_per_atom": 23, "magnetic_order": "none"}, "notes_on_the_results": {"notes": ["The remaining notes are on the crystal's structure and ground state.", "The crystal's strongest bonds, judged by their lengths, formed layers before its relaxation, and now form a three-dimensional network."]}, "run_times": {"this_property": ["Our DFT code, r²SCAN+rVV10 single point with Bader charges (12 atoms, 144 k-points): 14 s on 16 vCPUs (Intel Xeon)."]}}